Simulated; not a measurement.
{"formula": "HfAuAl", "space_group": "F-43m", "property": "effective masses", "method": {"name": "r²SCAN without spin–orbit coupling or phonons, as the bare bands' conductivity masses, averaged over each edge's carriers at 300 K", "program": "The DFT code and BoltzTraP2 26.3.1", "known_error": "In our tests against HSE06 with spin–orbit coupling, r²SCAN's mean masses were 8% off for the electrons of 12 semiconductors and 13% off for the holes of nine, which were mostly too light."}, "notes": ["The distance to the next band is the least at one k-point, among the states within 0.1 eV of the edge.", "Spin–orbit coupling on its heavy atoms can change the masses markedly.", "Coordinates of k are in the reciprocal axes of the conventional cell.", "The remaining notes are on the crystal's structure and ground state.", "In an intermetallic compound, boride, carbide or silicide of a transition metal, the gap in r²SCAN can be too wide as well as too narrow."], "caution": "The crystal's structure or ground state is in some doubt; see the notes after the results.", "structure": {"cell": {"a": 6.25}, "sites": [["Hf", "4a", 0, 0, 0], ["Au", "4c", 0.25, 0.25, 0.25], ["Al", "4b", 0.5, 0.5, 0.5]], "relaxed_in": "r²SCAN", "starting_structure": "a calculated one from the Alexandria database"}, "values": {"electron_mass_mₑ": 0.43, "electron_density_of_states_mass_mₑ": 1.1, "effective_density_of_conduction_states_at_300_K_per_cm3": 2.7e+19, "conduction_bottom_at": "X", "distance_to_the_next_conduction_band_eV": 1.04, "hole_mass_mₑ": 1.2, "hole_density_of_states_mass_mₑ": 6.4, "effective_density_of_valence_states_at_300_K_per_cm3": 4.1e+20, "valence_top_at": "near k = (0.18, 0.18, 0)", "distance_to_the_next_valence_band_eV": 0.0}, "ground_state": {"method": "r²SCAN", "program": "dft", "energy_above_hull_meV_per_atom": 26, "magnetic_order": "none"}, "notes_on_the_results": {"notes": ["The remaining notes are on the crystal's structure and ground state.", "The crystal lies 26 meV per atom above another structure of this formula, one from our own calculations in space group P-62m."]}, "run_times": {"this_property": ["r²SCAN single point with band energies, 7 runs (3 atoms, 7×7×7 k-mesh): from 5 s (bands at 1 k-point) to 11 s (bands at 320 k-points) on 4 vCPUs (AMD EPYC), summing to 57 s.", "BoltzTraP2, band interpolation and Boltzmann transport (3 atoms, 4 bands, 673 irreducible k-points): 41 s on 4 vCPUs (AMD EPYC).", "Together these used 6.5 vCPU-minutes."]}}